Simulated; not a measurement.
{"step": "H2* → 2 H*", "covered_by": "H*, 12 in the cell, or 11.5 a nm²", "face": "δ-Ni₂Si(100)", "about": "Part of a network of reactions for the thermal atomic layer deposition of Ni2Si on itself. The slab was cut from the crystal at rev-vdW-DF2's lattice (a = 5.016, b = 3.715, c = 7.040 Å), and is 6.9 Å thick, with its lowest 44% of atoms held and Ni outermost. In rev-vdW-DF2 it had the lowest surface energy, by only 1 to 3%, of 57 endings of 9 low-index faces that aren't polar, each in its smallest cell, at chemical potentials midway between those of the film's equilibria with its two neighbouring solids. In rev-vdW-DF2's tests of this slab with Cl, CO and an adatom, a finer k-mesh than the energies' moved an energy of adsorption by up to 0.007 eV (0.5%), a wider cell (where the site was the same) by 0.009 eV (0.7%), and more held layers by 0.07 eV (5.0%), where the percentages are of those energies' mean size. The film is taken to be this form of the crystal, though it may grow in another, or be amorphous.", "method": "Plane-wave PAW DFT in our DFT code. rev-vdW-DF2 made the structures and vibrations, from starts that learned potentials proposed, and r²SCAN+rVV10, optB88-vdW and RPBE are single points on those structures. optB88-vdW is close kin to rev-vdW-DF2, so their agreement shows little. RPBE has no dispersion, so it binds large fragments too weakly, to the slab and to each other. A star marks what is adsorbed. Energies are electronic, with no zero-point energy unless they say so. PET-MAD ran with D3 dispersion. The slab is Ni48Si24, with its lowest 32 atoms held, in a cell of 1.05 nm² by 22.5 Å, with a dipole correction. Its k-mesh is 2×2 shifted for structures and 3×3 for energies, which are extrapolated from a Gaussian smearing of 0.2 eV. Each energy had a search for lower electronic states. rev-vdW-DF2's also tested for a magnet, and the other methods have spin only where it found one. In a bond or a structure the slab's atoms are marked (s) and the layer's (l), and z is from the slab's highest atom under the layer alone. Atoms count as bonded within 1.22 times the sum of their covalent radii plus 0.1 Å, and hollows of different stacking aren't told apart. Wavenumbers are with the slab held still, so by the reduced mass the stretch of a bond to one of its atoms is too low, by up to about half where that atom is much the lighter. The layer is held still too, so the stretch of a heavy atom's bond to one of its light atoms can be several times too low. The layer's copies are spectators, and whatever the equation names is added to them. Every structure has that same count, which stay whole on the slab but are arranged anew, and its energy is taken against the layer alone, as its own search arranged it, which needn't be the lowest way. What is added can squeeze the spectators into the rest of a small cell, which can cost more than on a wide face at this coverage. Only a metal atom that is added, bare or in a complex, may bond to spectators, and not if one of its ligands is their like. Any other bond to one counts as another species, and so as another step. Whether such a layer would form, or last at a process's temperature, isn't tested here. Each reactant and product is at its lowest found, in a cell of its own with the whole layer. But H2* was sought by landing the free molecule, so a lower form may lie behind a barrier. A path may pass through such a form, and the values still count from the given one.", "the_layer_alone_in_rev-vdW-DF2": {"copies_by_their_bonds": {"H to 1 Ni and 1 Si": 8, "H to 2 Ni": 4}}, "search": "The learned potential PET-MAD began 18 scans and 40 guesses with the bonds half made, tried tops in 96 further arrangements of the spectators, and refined the lowest. DFT tried 3 of its lowest paths, and a lower one may exist. Moves between sites, of the spectators too, are taken to be faster than the step.", "known_errors": ["Against 15 barriers of small molecules on Ru, Rh, Ir and NiAl, derived from measurements (three are those of functionals that match molecular beams, one of them RPBE), the mean absolute error was 0.41 eV (46% of the mean size) in rev-vdW-DF2, 0.50 (55%) in r²SCAN+rVV10, 0.35 (39%) in optB88-vdW and 0.16 (18%) in RPBE. On average rev-vdW-DF2 put the 7 from the gas 0.56 eV (77%) too low, the 5 splittings on the surface 0.29 eV (31%) too low and the 3 recombinations 0.28 eV (22%) too high. In rev-vdW-DF2, 29 differences between them of over 0.2 eV (0.87 on average) were 58% off, and 86% had the right sign. So rev-vdW-DF2 missed our pass mark (0.2 eV and 25%, with differences under 50% off and 85% right in sign). RPBE met it. Trends between faces are barely tested. No measured case had a halogen, a precursor or a large ligand, or was on Mo or a silicide.", "That check is of clean faces. Among spectators only two values were checked, water's binding among O on Ru and CO's barrier to burning among O on Rh (with 0.44 of a layer, against the measured 0.5), and the mean absolute error was 0.18 eV (20% of the mean size) in rev-vdW-DF2, 0.33 (37%) in r²SCAN+rVV10, 0.18 (21%) in optB88-vdW and 0.27 (30%) in RPBE. These are too few for a pass.", "A lower arrangement may exist. A fragment that is no step's reactant has seldom had such a start.", "Of 161 random states and tops on covered faces, a search twice as long from another seed found one lower by over 0.1 eV for 29 (18%), by 1.12 eV at most, and only a higher one for 25. It found one for 1 of the 2 that had none.", "In 14 random cases with no spin in the narrower cells, VASP's r²SCAN+rVV10 gave the saddles' heights over their two ends within 0.008 eV of this program's on average (1.0% of their mean size), and 0.04 eV at worst."], "outcome": "The top is a saddle that was converged on DFT's forces, with a negative curvature along its mode. DFT relaxations from its two sides gave the structures before and after it. Those could stop at 0.05 eV/Å, so either may be a shelf and no true minimum.", "top_above_the_reactants_eV": {"covered": {"rev-vdW-DF2": 0.54, "r²SCAN+rVV10": 0.53, "optB88-vdW": 0.58, "RPBE": 0.64, "range": "0.11 eV, 19% of their mean size (0.05 eV without RPBE)"}, "clean": {"rev-vdW-DF2": 0.44, "r²SCAN+rVV10": 0.41, "optB88-vdW": 0.48, "RPBE": 0.48}}, "top_above_the_free_molecule_eV": {"covered": {"rev-vdW-DF2": 0.27, "r²SCAN+rVV10": 0.12, "optB88-vdW": 0.41, "RPBE": 0.6, "range": "0.48 eV, 137% of their mean size (0.29 eV without RPBE)", "signs": "agree"}, "clean": {"rev-vdW-DF2": -0.14, "r²SCAN+rVV10": -0.32, "optB88-vdW": -0.04, "RPBE": 0.1}}, "top_above_the_products_eV": {"covered": {"rev-vdW-DF2": 0.1, "r²SCAN+rVV10": 0.11, "optB88-vdW": 0.09, "RPBE": 0.13, "range": "0.04 eV, 37% of their mean size (0.02 eV without RPBE)"}, "clean": {"rev-vdW-DF2": 0.4, "r²SCAN+rVV10": 0.37, "optB88-vdW": 0.4, "RPBE": 0.47}}, "reaction_energy_eV": {"covered": {"rev-vdW-DF2": 0.44, "r²SCAN+rVV10": 0.42, "optB88-vdW": 0.49, "RPBE": 0.52, "range": "0.10 eV, 21% of their mean size (0.07 eV without RPBE)", "signs": "agree"}, "clean": {"rev-vdW-DF2": 0.04, "r²SCAN+rVV10": 0.05, "optB88-vdW": 0.09, "RPBE": 0.01}}, "rise_of_the_top_from_the_clean_face_eV": {"rev-vdW-DF2": 0.41, "r²SCAN+rVV10": 0.44, "optB88-vdW": 0.44, "RPBE": 0.5, "range": "0.09 eV, 20% of their mean size (0.03 eV without RPBE)", "signs": "agree"}, "entrance": "PET-MAD pressed the molecule through the layer onto the slab and lifted it off in several ways, and DFT relaxed only the highest point of the lowest one or two, with the height of its centre held and springs that keep its bonds from stretching far, which can raise it. A point whose layer then moved by over 0.8 Å is passed over, so the easiest way in may be lower. It lay 2.3 Å from the slab, and at 0.00 eV against the free molecule in rev-vdW-DF2. So no clear barrier over the gas was seen, but the potential may hide one further in. The layer moved by up to 0.4 Å in that relaxation, so a point further in may lie higher.", "rates": {"about": "By transition-state theory, at kT/h over the highest in free energy of the top and the two sides, with no tunnelling, diffusion or count of equivalent paths. Where two fragments meet, a constant is per site, and is to be multiplied by both coverages. The adsorbate's atoms vibrate harmonically on a rigid slab, with imaginary modes and those under 50 cm⁻¹ raised to that, which understates the entropy of what is loosely bound. They leave out the layer's own vibrations and the entropy of its arrangements.", "°C": [200, 300, 400], "forward": {"rev-vdW-DF2_zero_point_change_to_the_top_eV": -0.1, "rev-vdW-DF2_prefactor_over_the_top_at_300_°C_per_s": "7.4e+12", "log10_rate_constant_per_s": {"rev-vdW-DF2": [8.2, 9.0, 9.5], "r²SCAN+rVV10": [8.2, 9.1, 9.7], "optB88-vdW": [7.6, 8.5, 9.2], "RPBE": [7.1, 8.1, 8.9], "range": [1.1, 1.0, 0.8], "range_without_RPBE": [0.6, 0.6, 0.5]}}, "backward": {"rev-vdW-DF2_zero_point_change_to_the_top_eV": -0.08, "rev-vdW-DF2_prefactor_over_the_top_at_300_°C_per_s": "2.1e+13", "log10_rate_constant_per_s": {"rev-vdW-DF2": [13.0, 13.1, 13.1], "r²SCAN+rVV10": [12.9, 13.0, 13.1], "optB88-vdW": [13.0, 13.1, 13.1], "RPBE": [12.7, 12.9, 13.0], "range": [0.3, 0.2, 0.1], "range_without_RPBE": [0.1, 0.1, 0.0]}}, "from_the_gas": {"about": "Of an ideal gas that is trapped at every collision, and then either leaves or takes this step, on 15 sites a nm². It assumes a free way to where the path begins, which may be a ready hole in the layer, so the real chance may be orders of magnitude lower.", "collisions_per_site_and_s_at_10_Pa": [57000.0, 52000.0, 48000.0], "log10_chance_per_collision_if_the_way_in_is_free": {"rev-vdW-DF2": [-4.3, -3.9, -3.5], "r²SCAN+rVV10": [-2.7, -2.5, -2.3], "optB88-vdW": [-6.0, -5.2, -4.7], "RPBE": [-7.9, -6.7, -5.9], "range": [5.2, 4.2, 3.6], "range_without_RPBE": [3.3, 2.7, 2.4]}}}, "in_rev-vdW-DF2": {"apart": {"H2*": "H to 1 Ni (×2)", "H*": "H to 1 Ni and 1 Si"}, "along_the_path": {"before": {"eV_against_the_top_on_the_structures_mesh": -0.52, "parting_H1–H2_Å": 0.83, "bonded": "H to 1 Ni (×2)"}, "top": {"eV_against_the_top_on_the_structures_mesh": 0.0, "parting_H1–H2_Å": 1.81, "bonded": "H to 1 Ni (×2)"}, "after": {"eV_against_the_top_on_the_structures_mesh": -0.09, "parting_H1–H2_Å": 2.38, "bonded": "H to 1 Ni; H to 2 Ni"}}, "at_the_top": {"bonds_to_the_slab_Å": {"H1–Ni(s)": [1.48], "H2–Ni(s)": [1.5]}, "bader_charge_e": -0.17, "bader_charges_e": {"H1": -0.1, "H2": -0.07}, "work_function_eV": {"the_layer_alone": 5.33, "with_it": 5.32}, "wavenumbers_cm-1": "280i 285 326 461 1720 1920", "to_the_nearest_spectators_Å": ["H1–H(l) 2.13", "H2–H(l) 2.67", "H1–H(l) 2.82"], "structure_Å": "H1 0.00 0.00 1.36; H2 -1.05 1.38 0.84; Ni(s) 0.06 0.73 0.07; H(l) 1.17 1.70 0.80; H(l) -3.50 2.44 0.94; H(l) -2.16 -1.67 0.68"}}, "run_times": ["a search for a fragment's layers with the learned potential PET-MAD (97 atoms): 1,831 s on 16 vCPUs (AMD EPYC).", "anneals by molecular dynamics, and relaxations with a learned potential, and not DFT (84 atoms): 115 s on one shared H100.", "relaxations with a learned potential, and not DFT (84 atoms): 1 s on one shared H100.", "rev-vdW-DF2 relaxation of a slab in our DFT code, 4 runs (84 atoms): 44 to 64 s each on 16 vCPUs (AMD EPYC).", "rev-vdW-DF2 single point on a slab in our DFT code, with a search for lower electronic states, 3 runs (84 to 86 atoms): 35 to 291 s each on 16 vCPUs (AMD EPYC, Intel Xeon).", "a search for a fragment's poses with the learned potential PET-MAD (74 atoms): 314 s on 16 vCPUs (AMD EPYC).", "a search for a step's saddles with the learned potential PET-MAD, 2 runs (74 to 86 atoms): 537 to 913 s each on 16 vCPUs (AMD EPYC, Intel Xeon).", "a search for a fragment's poses among spectators with the learned potential PET-MAD (86 atoms): 663 s on 16 vCPUs (Intel Xeon).", "rev-vdW-DF2 search for a saddle and its ends in our DFT code, with the learned potential PET-MAD choosing the steps (86 atoms): 753 s on 16 vCPUs (Intel Xeon).", "r²SCAN+rVV10 single point on a slab in our DFT code, with a search for lower electronic states, 2 runs (84 to 86 atoms): 151 to 155 s each on 16 vCPUs (AMD EPYC, Intel Xeon).", "optB88-vdW single point on a slab in our DFT code, with a search for lower electronic states, 2 runs (84 to 86 atoms): 40 to 50 s each on 16 vCPUs (AMD EPYC).", "RPBE single point on a slab in our DFT code, with a search for lower electronic states, 2 runs (84 to 86 atoms): 33 to 43 s each on 16 vCPUs (AMD EPYC).", "rev-vdW-DF2 force constants of an adsorbate by finite differences in our DFT code (86 atoms): 277 s on 16 vCPUs (Intel Xeon)."]}